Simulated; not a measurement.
{"formula": "Fe3NiIr2", "space_group": "Cmmm", "property": "magnetic ground state among collinear orders", "method": {"name": "r²SCAN", "program": "dft", "known_error": "On metals of V to Ni other than oxides and halides in our tests, it told rightly whether a magnet has a net moment or is an antiferromagnet in 82 of 96, made strong magnets' net moments 14% too large on average, and gave moments to 13 of 22 that have no magnetic order. Its competing phases and elements may have used any of our builds. Put on one zero, their energies agreed within 0.13 meV per atom in nine of ten, but about one magnetic run in fifty ended in another state."}, "notes": ["The moments are spins alone, and a site's is that within a sphere whose radius is about 0.4 of its atom's shortest bond.", "A label such as Fe1 counts that element's sites, in the structure's order.", "The values with spin–orbit coupling rest on a further run, with no atom moved and the spins started along c. All the others leave it out.", "r²SCAN puts the magnetic metals Cr, Fe and Co too low in energy beside many of their compounds, so one that has been made can seem unstable, most of all where that element is among its competing phases.", "Plain r²SCAN's moments in the antiferromagnetic metals that we tested were about right where the measured ones are large, but 1 to 2 μB too high where those are about 2 μB or less. Plain r²SCAN also gives moments, small or large, to many metals that have no magnetic order."], "caution": "Some of these results are doubtful; see the notes after them.", "structure": {"cell": {"a": 3.84, "b": 11.447, "c": 3.457}, "sites": [["Fe", "2a", 0, 0, 0], ["Fe", "4i", 0, 0.3363, 0], ["Ni", "2c", 0.5, 0, 0.5], ["Ir", "4j", 0, 0.1633, 0.5]], "relaxed_in": "r²SCAN", "starting_structure": "a calculated one from the Alexandria database"}, "values": {"magnetic_order": "antiferromagnetic", "kind_of_order_is_decided_in_this_method": true, "net_moment_μB_per_formula_unit": 0.0, "site_moments_μB": {"Fe1": [3.12, -3.12], "Fe2": [3.17, -3.17]}, "with_spin_orbit": {"sizes_of_spin_moments_μB": {"Fe": 3.14}}, "without_it_on_the_same_k_points": {"sizes_of_spin_moments_μB": {"Fe": 3.15}}, "list_of_orders": [{"order": "the ground state's order (spins opposed in all of the Fe1–Fe2 pairs at 2.68 Å, all of the Fe2–Fe2 pairs at 2.75 Å and all of the Fe1–Fe1 pairs at 3.46 Å)", "energy_meV_per_magnetic_atom": -100}, {"order": "parallel spins", "energy_meV_per_magnetic_atom": 0}, {"order": "spins opposed in none of the Fe1–Fe2 pairs at 2.68 Å, none of the Fe2–Fe2 pairs at 2.75 Å and all of the Fe1–Fe1 pairs at 3.46 Å", "energy_meV_per_magnetic_atom": 9.0}]}, "ground_state": {"method": "r²SCAN", "program": "dft", "energy_above_hull_meV_per_atom": 48}, "notes_on_the_results": {"notes": ["By their coarse meshes of k-points, the list's energies can be several meV off.", "Spins are opposed in all of the Fe1–Fe2 pairs at 2.68 Å and in all of the Fe2–Fe2 pairs at 2.75 Å.", "This is the lowest state found from 22 collinear starts. The list's distances and energies, per Fe, are from rougher runs with fewer k-points, on one structure close to the final one. With the two compared states relaxed and with the full k-points, this state lies 65 meV per Fe below parallel spins. The list leaves out further states, from +36 up."]}}